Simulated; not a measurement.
{"conductor": "Mo (bcc)", "grain_boundary": "asymmetric 35.4° boundary (1 -4 1)/(-11 -4 5) (Σ27)", "guest": "C", "series": ["One C atom in each repeat of the asymmetric 35.4° boundary (1 -4 1)/(-11 -4 5) (Σ27) of Mo (bcc)"], "method_of_the_energies": "Plane-wave PAW DFT in our DFT code, at 0 K, without vibrations or spin–orbit coupling. The periodic cell has 250 atoms, and two boundaries about 16 Å apart, which an inversion makes alike. r²SCAN relaxed its atoms (to 0.015 eV/Å, on a coarser mesh, and without the program's test for saddles) and its third vector. The energies are single points on a mesh of 16 k-points in the whole zone, in a single layer along the normal, with a Gaussian smearing of 0.15 eV extrapolated to none, and with the search for lower electronic states on. Those in PBEsol and RPBE are on r²SCAN's structures, scaled evenly to each method's own bulk volume. The plane waves fade out smoothly around 540 eV in r²SCAN, 510 eV in PBEsol and 510 eV in RPBE. The segregation energy is the cost of moving the guest to the boundary from the perfect crystal, so a negative one favours the boundary. In the perfect crystal the guest has the lowest of 2 forms that r²SCAN relaxed, in holes that a learned potential proposed or in an atom's place. That cell is fixed, and has 144 sites and 64 k-points. Any of the host's atoms that are gained or lost count at the bulk's energy. The clean boundary has the same cutoffs and k-points.", "method_of_the_resistance": "Landauer transmission at zero bias between two semi-infinite perfect crystals, from plane-wave PAW DFT in our DFT code, in r²SCAN, PBEsol and LAK (the meta-GGA of Lebeda, Aschebrock and Kümmel), all on one structure. The junction's potential comes from a slab of 367 atoms, with about 15 Å or more of each crystal, k-points that span 38 Å or more, a Gaussian smearing of 0.1 eV and no search for lower electronic states. Each crystal's potential comes from a bulk run of its own. The plane waves fade out smoothly around 540 eV in r²SCAN, 510 eV in PBEsol and 570 eV in LAK. The conductance per area, G, is averaged over the electrons' energies at 300 K, with the atoms at rest, and is summed over 42 inequivalent k-points in r²SCAN, on a fixed mesh of 10×8. With G₁ and G₂ the perfect crystals' ballistic conductances, the specific resistance is 1/G − (1/G₁ + 1/G₂)/2, a formula that takes the arriving electrons' directions to be randomised. 1 fΩ m² is 10⁻¹⁵ Ω m². The junction is one boundary of the periodic cell, cut midway to the next on each side, and not relaxed again. The program's second, refined self-consistent run was left out.", "structure_found_by": "The clean boundary is the lowest that r²SCAN relaxed after a search on learned potentials. The learned potential PET-MAD relaxed one C atom in each of 211 of the boundary's holes, which gave 67 unlike sites that lie within 4 Å of its plane and beside a disturbed atom. This series takes that potential's three lowest, and others spread evenly over its ranks. This one was number 7 from the lowest, and r²SCAN relaxed it, with no annealing. The guests repeat with the cell.", "tests": "For three lone O and C atoms at such boundaries in Ru and Cu, finer meshes at the boundary changed the segregation energy by at most 0.025 eV (2.5%). A finer sum over k-points, with 15 Å of each crystal in place of 11, changed the added resistance by at most 3% of itself. Thicker grains weren't tested with a guest. Without one, grains about 1.7 times as thick changed the resistance by 7% in MoSi2, by 4% in Cu and by under 2% in seven other conductors. On 15 ordered grain boundaries in 11 conductors, 25 Å of each crystal in the slab changed the resistance by at most 0.5%. As a second code, SIESTA with TBtrans repeated 21 of our smaller general boundaries and faults in PBEsol, on the same structures and by the same formula. Of those, 9 had guests, and all were drawn at random. Our DFT code's whole resistance differed from SIESTA's by a median 0.9%, and by at most 19%.", "lab_check": "We found no usable measurement of what a known amount of an impurity adds to a boundary's resistance. On elemental metals' clean boundaries this method missed its lab check, as in earlier studies, since real polycrystals resisted up to several times as much. These energies haven't been compared with measurements.", "geometry": {"chosen": "At random, from the boundaries with unlike planes on the two sides that fit a small periodic cell, are turned by over 15° and lie over 10° from a symmetric one, leaving out those near Σ3 to Σ11. It stands for a general boundary, but isn't a draw from a real film's.", "lower grain": {"plane": "(1 -4 1)", "along_x": "[-1 -1 -3]"}, "upper grain": {"plane": "(-11 -4 5)", "along_x": "[-1 -1 -3]"}, "disorientation_deg": 35.4, "that_smallest_equivalent_rotation's_axis_from_the_boundary's_normal_deg": 18, "sigma": 27, "largest_strain_of_either_grain_in_the_plane_percent": 0.0, "r²SCAN_lattice_constants_A": [3.151, 3.151, 3.151]}, "guests_per_nm2": 0.79, "segregation_energy_eV": {"r²SCAN": -2.06, "PBEsol": -2.05, "RPBE": -1.91}, "resistance": {"r²SCAN": {"specific_resistance_fOhm_m2": 0.989, "conductance_per_fOhm_m2": 0.5527, "perfect_crystal's_ballistic_conductance_per_fOhm_m2": {"lower grain": 1.23, "upper grain": 1.21}, "percent_of_channels_reflected": {"lower grain": 55.0, "upper grain": 54.3}, "percent_that_must_reflect_for_want_of_a_channel_at_the_same_wavevector_of_this_cell": {"lower grain": 3.0, "upper grain": 2.0}, "change_in_the_resistance_on_every_other_k_point_percent": -0.1}, "PBEsol": {"specific_resistance_fOhm_m2": 0.948, "conductance_per_fOhm_m2": 0.5742, "perfect_crystal's_ballistic_conductance_per_fOhm_m2": {"lower grain": 1.27, "upper grain": 1.25}, "percent_of_channels_reflected": {"lower grain": 54.7, "upper grain": 54.1}, "percent_that_must_reflect_for_want_of_a_channel_at_the_same_wavevector_of_this_cell": {"lower grain": 3.0, "upper grain": 2.0}, "change_in_the_resistance_on_every_other_k_point_percent": 0.5}, "LAK": {"specific_resistance_fOhm_m2": 1.04, "conductance_per_fOhm_m2": 0.5276, "perfect_crystal's_ballistic_conductance_per_fOhm_m2": {"lower grain": 1.19, "upper grain": 1.16}, "percent_of_channels_reflected": {"lower grain": 55.5, "upper grain": 54.7}, "percent_that_must_reflect_for_want_of_a_channel_at_the_same_wavevector_of_this_cell": {"lower grain": 4.0, "upper grain": 2.0}, "change_in_the_resistance_on_every_other_k_point_percent": -0.5}}, "its_range_across_methods_as_percent_of_their_mean": 9.7, "resistivity_that_one_such_boundary_across_a_line_every_10_nm_would_add_uOhm_cm": {"r²SCAN": 9.89, "PBEsol": 9.48, "LAK": 10.4}, "the_clean_boundary": {"r²SCAN_energy_J_m2": 2.17, "specific_resistance_fOhm_m2": {"r²SCAN": 0.944, "PBEsol": 0.908, "LAK": 0.996}}, "added_resistance": {"fOhm_m2": {"r²SCAN": 0.045, "PBEsol": 0.039, "LAK": 0.048}, "as_percent_of_the_clean": {"r²SCAN": 4.8, "PBEsol": 4.3, "LAK": 4.8}, "agreement": "Every method has the resistance rise.", "fOhm_m2_on_every_other_k_point": {"r²SCAN": 0.045, "PBEsol": 0.042, "LAK": 0.048}}, "the_boundary": {"about": "In r²SCAN, against the perfect crystal with as many atoms. An atom is disturbed if its dozen or so nearest neighbours lie, as a root mean square, over 0.27 Å from their places on either side. Those counts, the distances and the holes are of the host's atoms alone. A guest's neighbours reach to 1.25 times its shortest bond to another element, allowing for the atoms' sizes.", "guests": [{"height_over_the_boundary's_plane_A": 0.2, "neighbours_A": [["Mo", 2.07], ["Mo", 2.11], ["Mo", 2.11], ["Mo", 2.12], ["Mo", 2.12], ["Mo", 2.18]], "Voronoi_volume_A3": 9.8, "Bader_charge_e": -1.53}], "the_guest_in_the_bulk": {"sort": "an added atom", "neighbours_A": [["Mo", 1.95], ["Mo", 1.95], ["Mo", 2.18], ["Mo", 2.18], ["Mo", 2.18], ["Mo", 2.18]], "Voronoi_volume_A3": 9.2, "Bader_charge_e": -1.56}, "farthest_that_a_host_atom_moved_A": 0.15, "with_the_guests": {"repeat's_area_A2": 126.3, "excess_volume_A3_per_A2": 0.27, "disturbed_atoms_per_nm2": 28.5, "thickness_of_their_layer_A": 4.8, "change_in_pairs_within_3.8_A_per_nm2": {"Mo–Mo": -9.5}, "shortest_distances_A": {"Mo–Mo": {"here": 2.41, "in_the_bulk": 2.73}}, "roomiest_hole's_distance_to_its_atoms_A": {"here": 2.31, "in_the_bulk": 1.76}}, "clean": {"repeat's_area_A2": 126.3, "excess_volume_A3_per_A2": 0.23, "disturbed_atoms_per_nm2": 28.5, "thickness_of_their_layer_A": 4.8, "change_in_pairs_within_3.8_A_per_nm2": {"Mo–Mo": -9.5}, "shortest_distances_A": {"Mo–Mo": {"here": 2.41, "in_the_bulk": 2.73}}, "roomiest_hole's_distance_to_its_atoms_A": {"here": 2.3, "in_the_bulk": 1.76}}}, "structure": {"repeat_in_the_plane_A": [[10.4499, 0.0, 0.0], [0.475, 12.0915, 0.0]], "lower_crystal": {"fills_the_heights_below_A": 0.0, "vectors_A": [[-1.9, -4.0305, 0.0], [5.225, 0.0, 0.0], [-2.85, -1.1196, 0.7426]], "atoms_A": [["Mo", 2.612, 8.621, -0.371]]}, "atoms_between_A": [["Mo", 8.324, 3.474, 0.324], ["Mo", 3.1, 3.476, 0.327], ["Mo", 1.66, 11.53, 0.38], ["Mo", 6.887, 11.53, 0.381], ["Mo", 10.202, 7.497, 0.405], ["Mo", 4.977, 7.496, 0.406], ["Mo", 0.25, 2.351, 1.081], ["Mo", 5.475, 2.352, 1.084], ["Mo", 7.355, 6.382, 1.128], ["Mo", 2.127, 6.385, 1.132], ["Mo", 4.036, 10.4, 1.163], ["Mo", 9.261, 10.4, 1.163], ["Mo", 2.614, 1.23, 1.82], ["Mo", 7.841, 1.228, 1.821], ["Mo", 9.728, 5.267, 1.832], ["Mo", 4.503, 5.269, 1.833], ["Mo", 6.403, 9.282, 1.904], ["Mo", 1.175, 9.284, 1.908], ["Mo", 6.884, 4.153, 2.535], ["Mo", 1.66, 4.154, 2.536], ["Mo", 4.993, 0.112, 2.591], ["Mo", 10.215, 0.109, 2.593], ["Mo", 8.763, 8.168, 2.658], ["Mo", 3.541, 8.163, 2.661], ["Mo", 4.052, 3.038, 3.273], ["Mo", 9.276, 3.035, 3.275], ["Mo", 2.602, 11.074, 3.349], ["Mo", 7.836, 11.074, 3.358], ["Mo", 5.904, 7.054, 3.379], ["Mo", 0.668, 7.051, 3.379], ["Mo", 6.479, 1.911, 4.027], ["Mo", 1.254, 1.908, 4.028], ["Mo", 8.27, 5.965, 4.088], ["Mo", 3.043, 5.963, 4.09], ["Mo", 4.994, 9.935, 4.134], ["Mo", 10.205, 9.926, 4.158], ["Mo", 5.396, 4.83, 4.757], ["Mo", 3.592, 0.808, 4.76], ["Mo", 10.622, 4.819, 4.764], ["Mo", 8.827, 0.81, 4.768], ["Mo", 2.037, 8.763, 4.92], ["Mo", 7.293, 8.778, 4.947], ["Mo", 2.66, 3.853, 5.418], ["Mo", 7.884, 3.859, 5.419], ["Mo", 6.477, 11.794, 5.523], ["Mo", 1.224, 11.778, 5.528], ["Mo", 9.622, 7.621, 5.718], ["Mo", 4.443, 7.673, 5.735], ["Mo", 5.194, 2.585, 6.122], ["Mo", 10.418, 2.57, 6.129], ["Mo", 3.479, 10.513, 6.212], ["Mo", 8.712, 10.504, 6.249], ["Mo", 1.33, 6.291, 6.406], ["Mo", 6.596, 6.249, 6.424], ["Mo", 2.635, 2.15, 7.132], ["Mo", 7.862, 2.158, 7.134], ["Mo", 0.83, 9.715, 7.329], ["C", 4.284, 8.968, 7.403], ["Mo", 6.171, 9.818, 7.434], ["Mo", 4.396, 0.199, 7.534], ["Mo", 9.607, 0.161, 7.556], ["Mo", 3.98, 5.116, 7.621], ["Mo", 9.249, 5.127, 7.632], ["Mo", 7.95, 7.771, 7.806], ["Mo", 2.634, 7.736, 7.889], ["Mo", 5.278, 2.926, 8.52], ["Mo", 10.505, 2.922, 8.521], ["Mo", 1.493, 0.42, 8.586], ["Mo", 6.721, 0.452, 8.606], ["Mo", 3.474, 10.303, 8.919], ["Mo", 10.207, 7.946, 8.941], ["Mo", 8.684, 10.334, 8.946], ["Mo", 5.034, 7.869, 9.042], ["Mo", 6.393, 5.651, 9.179], ["Mo", 1.14, 5.659, 9.182], ["Mo", 2.486, 3.382, 9.54], ["Mo", 7.714, 3.386, 9.547], ["Mo", 3.876, 1.064, 9.902], ["Mo", 9.106, 1.074, 9.909], ["Mo", 0.618, 10.795, 10.062], ["Mo", 5.839, 10.814, 10.088], ["Mo", 7.289, 8.515, 10.294], ["Mo", 2.04, 8.51, 10.305], ["Mo", 8.719, 6.215, 10.439], ["Mo", 3.48, 6.19, 10.463], ["Mo", 10.093, 3.941, 10.798], ["Mo", 4.864, 3.941, 10.798], ["Mo", 1.06, 1.563, 11.081], ["Mo", 6.285, 1.567, 11.089], ["Mo", 8.197, 11.353, 11.336], ["Mo", 2.961, 11.349, 11.347], ["Mo", 4.422, 9.018, 11.528], ["Mo", 9.65, 9.018, 11.536], ["Mo", 0.62, 6.731, 11.728], ["Mo", 5.86, 6.72, 11.748], ["Mo", 7.249, 4.43, 12.002], ["Mo", 2.021, 4.429, 12.003], ["Mo", 3.44, 2.122, 12.291], ["Mo", 8.667, 2.12, 12.293], ["Mo", 10.566, 11.867, 12.552], ["Mo", 5.344, 11.865, 12.554], ["Mo", 1.561, 9.552, 12.781], ["Mo", 6.788, 9.55, 12.782], ["Mo", 2.993, 7.241, 12.989], ["Mo", 8.218, 7.241, 12.993], ["Mo", 9.628, 4.96, 13.244], ["Mo", 4.404, 4.957, 13.251], ["Mo", 0.594, 2.635, 13.513], ["Mo", 5.818, 2.638, 13.514], ["Mo", 2.024, 0.309, 13.781], ["Mo", 7.249, 0.31, 13.784], ["Mo", 9.158, 10.074, 14.021], ["Mo", 3.936, 10.07, 14.027], ["Mo", 5.362, 7.77, 14.252], ["Mo", 10.586, 7.77, 14.255], ["Mo", 1.552, 5.475, 14.478], ["Mo", 6.78, 5.472, 14.487], ["Mo", 8.197, 3.164, 14.741], ["Mo", 2.97, 3.162, 14.742], ["Mo", 9.626, 0.835, 15.004], ["Mo", 4.4, 0.834, 15.004], ["Mo", 1.086, 10.603, 15.256], ["Mo", 6.311, 10.602, 15.261], ["Mo", 7.73, 8.292, 15.502], ["Mo", 2.506, 8.294, 15.502]], "upper_crystal": {"fills_the_heights_above_A": 15.619, "vectors_A": [[-5.225, 0.0, 0.0], [-0.475, -12.0915, 0.0], [1.425, -2.3138, 0.2475]], "atoms_A": [["Mo", 7.729, 8.3, 15.495]]}}, "run_times": ["relaxations of the guest in the boundary's holes, on the learned potential PET-MAD (250 atoms): 528 s on 32 vCPUs (AMD EPYC).", "r²SCAN relaxation of the boundary with its guest, in our DFT code (250 atoms): 19 s on one H200.", "r²SCAN single points of the grains' perfect crystals, in our DFT code, 2 runs (1 atoms): 8 to 16 s each on one H200.", "r²SCAN relaxation of the clean boundary, in our DFT code (248 atoms): 13 s on one H200.", "relaxations of the guest in the perfect crystal's holes, on the learned potential PET-MAD (145 atoms): 44 s on 32 vCPUs (AMD EPYC).", "r²SCAN relaxation of the guest in the perfect crystal, in our DFT code, 2 runs (144 to 145 atoms): 14 to 24 s each on one H200.", "r²SCAN single point of the perfect supercell, in our DFT code, 2 runs (144 atoms): 8 to 79 s each on one H200.", "r²SCAN single point of the guest in the perfect crystal, in our DFT code (145 atoms): 89 s on one H200.", "PBEsol relaxation of the bulk, in our DFT code (1 atoms): 7 s on 16 vCPUs (AMD EPYC).", "PBEsol single point of the guest in the perfect crystal, in our DFT code (145 atoms): 55 s on one H200.", "PBEsol single point of the perfect supercell, in our DFT code (144 atoms): 38 s on one H200.", "RPBE relaxation of the bulk, in our DFT code (1 atoms): 9 s on 16 vCPUs (AMD EPYC).", "RPBE single point of the guest in the perfect crystal, in our DFT code (145 atoms): 60 s on one H100.", "RPBE single point of the perfect supercell, in our DFT code (144 atoms): 38 s on one H200.", "r²SCAN single point of the bicrystal with its guests, in our DFT code (250 atoms): 194 s on one H200.", "PBEsol single point of the bicrystal with its guests, in our DFT code (250 atoms): 137 s on one H200.", "PBEsol single points of the grains' perfect crystals, in our DFT code (1 atoms): 12 s on one H200.", "RPBE single point of the bicrystal with its guests, in our DFT code (250 atoms): 97 s on one H200.", "RPBE single points of the grains' perfect crystals, in our DFT code (1 atoms): 26 s on one H200.", "r²SCAN single point of the bicrystal, in our DFT code (248 atoms): 186 s on one H200.", "PBEsol single point of the bicrystal, in our DFT code (248 atoms): 91 s on one H200.", "RPBE single point of the bicrystal, in our DFT code (248 atoms): 102 s on one H200.", "r²SCAN transmission in our DFT code, 2 runs (366 to 367 atoms): 338 to 341 s each on one H200.", "PBEsol transmission in our DFT code, 2 runs (366 to 367 atoms): 321 to 330 s each on one H200.", "LAK transmission in our DFT code, 2 runs (366 to 367 atoms): 378 to 398 s each on one H200.", "r²SCAN relaxation of the boundary with its guests taken out again, in our DFT code (248 atoms): 18 s on one H200."]}